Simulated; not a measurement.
{"formula": "Y4GeTe4", "space_group": "C2/m", "property": "point defect", "of": {"defect": "interstitial Te"}, "method": {"name": "HSE06 supercell at one k-point, with the atoms held where r²SCAN+rVV10 left them after a search in PBEsol, and corrected for its size", "program": "VASP 6.6.1, with our DFT code for the band gap and the permittivities, and pydefect 0.10.1 for the correction", "known_error": "This sort of defect wasn't checked systematically, but donors' levels deeper than 0.1 eV were 0.3 eV from measured ones on average, and anion vacancies' 0.5 eV; those tests had no host whose gap r²SCAN closes."}, "notes": ["Charges from 0 to −2 were calculated, in a supercell of 54 atoms whose images lie 11.3 Å apart. There, at one mean-value k-point, away from Γ, VASP relaxed eight defect structures with PBEsol, and then, with r²SCAN+rVV10, the best at each charge that the defect held. A relaxation stops, often at its first step in the second functional, once it is predicted to gain under 4 meV more in the first or 8 meV in the second, and that gain is counted. One that runs out of steps may have up to 50 meV left. The size correction (after Kumagai and Oba) uses a static permittivity of 17 to 24 by axis, from our DFT code's perturbation theory with r²SCAN. That functional gives this crystal next to no gap, so the permittivity is a rough one, from a coarse k-mesh that avoids the points of high symmetry.", "Only its likeliest places were calculated, so a lower one may have been missed. Only the nearest neighbours are listed, so longer bonds may be left out."], "caution": "Some of these results are doubtful; see the notes after them.", "values": {"host_band_gap_eV": 0.17, "stable_charges": [0], "further_charges_may_be_stable": true, "transition_levels": []}, "structure": {"cell": {"a": 14.326, "b": 4.29, "c": 10.53, "beta": 120.02}, "sites": [["Y", "4i", 0.1922, 0, 0.2917], ["Y", "4i", 0.4102, 0, 0.0944], ["Ge", "2a", 0, 0, 0], ["Te", "4i", 0.1945, 0, 0.7979], ["Te", "4i", 0.3987, 0, 0.5952]], "relaxed_in": "r²SCAN+rVV10", "starting_structure": "a guess, made by putting other elements into another crystal's structure, and relaxing or resizing it with learned potentials"}, "ground_state": {"method": "r²SCAN+rVV10", "program": "our DFT code", "energy_above_hull_meV_per_atom": 0, "magnetic_order": "none"}, "notes_on_the_results": {"notes": ["VASP then ran HSE06 on one of the defect's structures and on the perfect cell, with the atoms held. Those are the states that were stable in r²SCAN or might become so, and the hybrid hasn't tested any other charge. The valence-band top is the perfect cell's highest level, moved by r²SCAN's step from its k-point to the true top, and the gap of 0.2 eV is HSE06's by our DFT code. Spin–orbit coupling is left out, and may narrow that gap by up to a few tenths of an eV.", "The defect is neutral at every Fermi level, with no level found in the gap. No positive state was found to be stable in the gap. No negative state was found to be stable in the gap.", "Counting from the valence-band top, the study from r²SCAN+rVV10's energies, in the same gap, has no level in the gap.", "At a charge of 0, it has 1 Y at 2.90 Å and 3 Te at 2.91 to 3.50 Å, and 2 Te atoms have moved 0.7 to 0.9 Å away from it.", "No run was made at a positive charge, since the search stops where PBEsol shows no level of the defect's own for more holes, so such a state isn't ruled out.", "In r²SCAN+rVV10 the crystal's bands meet or nearly do, so its step to the valence-band top is rough.", "The remaining notes are on the crystal's structure and ground state.", "The ground state's bands, in r²SCAN+rVV10, touch or overlap only slightly, and that functional can close a real gap."]}, "run_times": {"this_property": ["Our DFT code, r²SCAN single point (9 atoms, 36 k-points): 16 s on 4 vCPUs (Intel Xeon).", "Our DFT code, r²SCAN single point (9 atoms, 300 k-points): 16 s on 16 vCPUs (Intel Xeon).", "Our DFT code, r²SCAN single point with band energies, 2 runs (9 atoms, 180 k-points): 9 s (bands at 27 k-points) and 21 s (bands at 233 k-points) on 16 vCPUs.", "Our DFT code, r²SCAN single point with band energies (9 atoms, 81 k-points, bands at 4 k-points): 22 s on 4 vCPUs (Intel Xeon).", "Our DFT code, HSE06 single point with band energies, 2 runs (9 atoms, 81 k-points, bands at 5 k-points): 3.5 to 4.8 min each on 16 vCPUs.", "Our DFT code, r²SCAN DFPT permittivity and Born charges with their ground state (9 atoms, 30 k-points): 2.5 min on 16 vCPUs (Intel Xeon).", "Our DFT code, r²SCAN DFPT Γ-point phonons with their ground state (9 atoms, 30 k-points): 4.7 min on 16 vCPUs (AMD EPYC).", "pydefect, finite-size charge corrections, 4 runs: 2 to 3 s each on 4 vCPUs, summing to 9 s.", "Its runs, timed or not, include those on the perfect crystal, and the semilocal search for the defect's structures."]}}